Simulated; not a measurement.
{"material": "Au(111) on B-ended ScB₂(0001) (aluminium diboride structure)", "family": "metal films on borides", "design": {"metal": "Au(111)", "substrate": "ScB2(0001):B"}, "interface": "Au(111) on B-ended ScB₂(0001) (aluminium diboride structure)", "metal_structure": "fcc", "model": "A clean film on a clean face, at 0 K. It is strained to a common cell with at least six of its atoms to a layer, and never to a smaller one or a multiple of that, even where the two lattices match, so it usually meets the face at many different sites. The work of adhesion is the work to part them, or twice the metal's surface energy if that is less. The contact angle follows from it by the Young–Dupré equation.", "method": "r²SCAN+rVV10 with PAW at 450 eV, in the DFT code. The learned potential PET-MAD searched for the face's reconstruction and the film's placing, and DFT relaxed the lowest that it found, with the ceramic's lower half held and the film's outer layers rigid. There is no dipole correction. The metal's surface energy is for the film's own strain, by r²SCAN+rVV10, with its own PAW datasets and a smooth cutoff centred on 420 eV. The crystal was strained in the plane as the film is, and its planes' spacing was relaxed. A slab of eight such planes, with one cell in the plane and so no room to reconstruct, was relaxed, and counted from that crystal. With no strain that method gives 1.21 J/m², against 1.22 at 450 eV in the DFT code. Each material's crystal, the ceramic's surface energy and an insulator's band edges were calculated once beforehand, and aren't among this design's timed runs. The crystals and edges are from the DFT code, and a surface energy whose method isn't given above is from the DFT code.", "check_against_measurements": {"summary": "The work of adhesion was compared with published wetting, mostly read at second hand (Samsonov 1973, Passerone 2006 and 2007, and others). Nearly all is of liquid drops, whose works were divided by 0.78, the median ratio of the liquids' measured tensions to the calculated surface energies. On 18 pairs, changes were 1.21 J/m² off, against 1.36 for predicting none. All 18 were calculated to wet fully, though 13 were measured at over 90°, perhaps on oxidised faces. Each value is then twice the metal's surface energy, whatever the substrate. With one disputed pair, Cu on TiB₂, the method is no better than predicting no change. The height is unchecked. Those pairs are all on TiB₂, ZrB₂ and HfB₂, so the other borides are unchecked, as are films of Sb, Bi and compounds.", "properties": {"work of adhesion": {"bar": "missed, with an error in a change of 1.21 J/m² where at most 0.45 was allowed, and 55% of signs right where 80% were needed", "least_change_taken_as_resolved": "1.3 J/m²"}}}, "warnings": ["This face's ending names its highest atoms, or an ionic crystal's highest cation, which needn't make up its whole outer plane."], "caution": "Some of these results are doubtful; see the notes after them.", "work_of_adhesion_J_per_m2": 1.95, "work_to_part_J_per_m2": 2.6, "work_to_part_before_sides_relax_J_per_m2": 2.71, "work_to_part_by_PET_MAD_J_per_m2": 1.81, "given_back_as_sides_relax_J_per_m2": {"film": 0.06, "ceramic": 0.05}, "contact_angle_degrees": 0, "metal_surface_energy_J_per_m2": 0.97, "ceramic_surface_energy_mean_of_both_faces_J_per_m2": 3.67, "first_layer_above_highest_ceramic_atom_angstrom": 2.11, "first_layer_to_nearest_ceramic_atom": {"Au–B": {"least_angstrom": 2.25, "mean_angstrom": 2.34, "film_atoms": 9, "film_atoms_near_the_least": 9, "near_means_within_angstrom": 0.35}, "Au–Sc": {"least_angstrom": 3.42, "mean_angstrom": 3.97, "film_atoms": 9, "film_atoms_near_the_least": 1, "near_means_within_angstrom": 0.35}}, "in_the_top_angstrom_of_a_cell_of_the_bare_face": "2 B", "area_angstrom2": 59.7, "film_principal_strains": [-0.045, -0.045], "angle_as_laid_between_film_shortest_in_plane_bond_and_face_shortest_repeat_degrees": 19.1, "k_mesh": [4, 4, 1], "crystals": ["ScB₂ is indexed in P6/mmm, with a = 3.139 Å, c = 3.518 Å, as DFT relaxed it. It started from the Crystallography Open Database's entry 1510831, which PET-MAD relaxed first."], "structure_relaxed_by_PET_MAD": {"cell_angstrom": [[-7.849, 2.719, 0.0], [-6.279, -5.438, 0.0], [0.0, 0.0, 29.381]], "elements": ["B", "B", "B", "B", "B", "B", "B", "B", "B", "B", "B", "B", "B", "B", "Sc", "Sc", "Sc", "Sc", "Sc", "Sc", "Sc", "B", "B", "B", "B", "B", "B", "B", "B", "B", "B", "B", "B", "B", "B", "Sc", "Sc", "Sc", "Sc", "Sc", "Sc", "Sc", "B", "B", "B", "B", "B", "B", "B", "B", "B", "B", "B", "B", "B", "B", "Sc", "Sc", "Sc", "Sc", "Sc", "Sc", "Sc", "Au", "Au", "Au", "Au", "Au", "Au", "Au", "Au", "Au", "Au", "Au", "Au", "Au", "Au", "Au", "Au", "Au", "Au", "Au", "Au", "Au", "Au", "Au", "Au", "Au", "Au", "Au", "Au", "Au", "Au", "Au", "Au", "Au", "Au", "Au", "Au"], "positions_angstrom": [[-4.726, 0.907, 14.257], [-9.414, -1.806, 14.248], [-7.839, -4.523, 14.25], [-6.283, -1.814, 14.24], [-12.56, -1.813, 14.216], [-3.133, -1.827, 14.25], [-7.847, 0.901, 14.257], [-9.423, -3.612, 14.253], [-7.851, -0.907, 14.21], [-6.273, -3.624, 14.261], [-4.72, -0.921, 14.253], [-10.99, -0.909, 14.257], [-1.557, -0.908, 14.244], [-6.286, 1.818, 14.242], [-10.99, -2.715, 12.554], [-9.416, 0.0, 12.545], [-7.848, -2.716, 12.552], [-6.281, -0.001, 12.549], [-4.708, -2.722, 12.547], [-3.14, 0.001, 12.587], [-6.276, -5.435, 12.548], [-4.705, 0.902, 10.768], [-9.417, -1.816, 10.766], [-7.85, -4.534, 10.768], [-6.277, -1.815, 10.766], [-12.556, -1.815, 10.764], [-3.137, -1.812, 10.768], [-7.847, 0.904, 10.766], [-9.419, -3.629, 10.769], [-7.848, -0.908, 10.765], [-6.279, -3.627, 10.767], [-4.706, -0.908, 10.769], [-10.987, -0.908, 10.767], [-1.571, -0.906, 10.769], [-6.278, 1.81, 10.767], [-10.988, -2.719, 9.002], [-9.418, -0.0, 9.002], [-7.849, -2.719, 9.002], [-6.279, -0.0, 9.002], [-4.709, -2.719, 9.002], [-3.139, -0.0, 9.002], [0.0, 0.0, 9.002], [-4.709, 0.907, 7.219], [-9.418, -1.812, 7.219], [-7.848, -4.531, 7.219], [-6.278, -1.812, 7.219], [-12.557, -1.812, 7.219], [-3.139, -1.812, 7.219], [-7.848, 0.907, 7.219], [-9.419, -3.625, 7.218], [-7.849, -0.907, 7.218], [-6.279, -3.625, 7.218], [-4.71, -0.907, 7.218], [-10.989, -0.907, 7.218], [-1.57, -0.907, 7.218], [-6.28, 1.812, 7.218], [-10.988, -2.719, 5.5], [-9.418, -0.0, 5.5], [-7.849, -2.719, 5.5], [-6.279, -0.0, 5.5], [-4.709, -2.719, 5.5], [-3.139, -0.0, 5.5], [-7.849, 2.718, 5.5], [-13.249, 0.991, 16.395], [-11.116, 2.746, 16.239], [-15.244, -0.948, 16.393], [-10.653, 0.021, 16.401], [-8.518, 1.768, 16.396], [-12.672, -1.78, 16.463], [-15.808, 1.842, 16.45], [-13.694, 3.732, 16.388], [-17.823, 0.046, 16.385], [-14.778, 0.622, 18.933], [-12.682, 2.447, 18.907], [-16.865, -1.188, 18.91], [-12.167, -0.27, 18.958], [-10.072, 1.537, 18.905], [-14.251, -2.101, 18.961], [-17.394, 1.543, 18.938], [-15.291, 3.35, 18.934], [-19.472, -0.272, 18.95], [-16.355, 0.328, 21.514], [-14.262, 2.14, 21.514], [-12.169, 3.953, 21.514], [-13.739, -0.578, 21.514], [-11.646, 1.234, 21.514], [-9.553, 3.047, 21.514], [-11.123, -1.485, 21.514], [-9.03, 0.328, 21.514], [-6.937, 2.14, 21.514], [-13.216, 0.932, 23.881], [-11.123, 2.744, 23.881], [-15.308, -0.881, 23.881], [-10.599, 0.026, 23.881], [-8.506, 1.838, 23.881], [-12.692, -1.787, 23.881], [-15.832, 1.838, 23.881], [-13.739, 3.651, 23.881], [-17.925, 0.026, 23.881]]}, "structure_relaxed_by_DFT": {"cell_angstrom": [[-7.849, 2.719, 0.0], [-6.279, -5.438, 0.0], [0.0, 0.0, 29.381]], "elements": ["B", "B", "B", "B", "B", "B", "B", "B", "B", "B", "B", "B", "B", "B", "Sc", "Sc", "Sc", "Sc", "Sc", "Sc", "Sc", "B", "B", "B", "B", "B", "B", "B", "B", "B", "B", "B", "B", "B", "B", "Sc", "Sc", "Sc", "Sc", "Sc", "Sc", "Sc", "B", "B", "B", "B", "B", "B", "B", "B", "B", "B", "B", "B", "B", "B", "Sc", "Sc", "Sc", "Sc", "Sc", "Sc", "Sc", "Au", "Au", "Au", "Au", "Au", "Au", "Au", "Au", "Au", "Au", "Au", "Au", "Au", "Au", "Au", "Au", "Au", "Au", "Au", "Au", "Au", "Au", "Au", "Au", "Au", "Au", "Au", "Au", "Au", "Au", "Au", "Au", "Au", "Au", "Au", "Au"], "positions_angstrom": [[-4.726, 0.905, 14.17], [-9.424, -1.808, 14.189], [-7.849, -4.52, 14.165], [-6.283, -1.814, 14.187], [-12.563, -1.811, 14.196], [-3.136, -1.822, 14.17], [-7.852, 0.91, 14.189], [-9.431, -3.617, 14.167], [-7.854, -0.906, 14.191], [-6.285, -3.624, 14.192], [-4.719, -0.919, 14.17], [-10.992, -0.906, 14.19], [-1.564, -0.906, 14.168], [-6.287, 1.81, 14.19], [-10.996, -2.716, 12.524], [-9.419, -0.002, 12.519], [-7.851, -2.714, 12.522], [-6.285, -0.003, 12.522], [-4.713, -2.723, 12.522], [-3.141, -0.0, 12.521], [-6.278, -5.436, 12.521], [-4.71, 0.906, 10.757], [-9.421, -1.813, 10.755], [-7.851, -4.53, 10.756], [-6.279, -1.812, 10.755], [-12.559, -1.812, 10.76], [-3.14, -1.811, 10.756], [-7.85, 0.908, 10.754], [-9.422, -3.626, 10.757], [-7.851, -0.907, 10.76], [-6.282, -3.625, 10.753], [-4.71, -0.907, 10.756], [-10.989, -0.906, 10.754], [-1.571, -0.905, 10.757], [-6.28, 1.811, 10.756], [-10.988, -2.719, 9.002], [-9.418, 0.0, 9.002], [-7.849, -2.719, 9.002], [-6.279, 0.0, 9.002], [-4.709, -2.719, 9.002], [-3.139, 0.0, 9.002], [0.0, 0.0, 9.002], [-4.709, 0.907, 7.219], [-9.418, -1.812, 7.219], [-7.848, -4.531, 7.219], [-6.278, -1.812, 7.219], [-12.557, -1.812, 7.219], [-3.139, -1.812, 7.219], [-7.848, 0.907, 7.219], [-9.419, -3.625, 7.218], [-7.849, -0.907, 7.218], [-6.279, -3.625, 7.218], [-4.71, -0.907, 7.218], [-10.989, -0.907, 7.218], [-1.57, -0.907, 7.218], [-6.28, 1.812, 7.218], [-10.988, -2.719, 5.5], [-9.418, -0.0, 5.5], [-7.849, -2.719, 5.5], [-6.279, -0.0, 5.5], [-4.709, -2.719, 5.5], [-3.139, -0.0, 5.5], [-7.849, 2.718, 5.5], [-13.218, 0.954, 16.341], [-11.093, 2.731, 15.94], [-15.235, -0.932, 16.312], [-10.612, 0.005, 16.339], [-8.483, 1.778, 16.325], [-12.652, -1.797, 16.445], [-15.793, 1.826, 16.434], [-13.691, 3.693, 16.333], [-17.838, 0.033, 16.308], [-14.736, 0.625, 18.872], [-12.631, 2.45, 18.78], [-16.826, -1.193, 18.765], [-12.123, -0.265, 18.882], [-10.036, 1.542, 18.78], [-14.219, -2.097, 18.878], [-17.355, 1.539, 18.867], [-15.253, 3.354, 18.864], [-19.43, -0.277, 18.877], [-16.356, 0.333, 21.363], [-14.263, 2.146, 21.363], [-12.17, 3.958, 21.363], [-13.74, -0.573, 21.363], [-11.647, 1.239, 21.363], [-9.554, 3.052, 21.363], [-11.124, -1.479, 21.363], [-9.031, 0.333, 21.363], [-6.938, 2.146, 21.363], [-13.217, 0.937, 23.73], [-11.124, 2.75, 23.73], [-15.31, -0.875, 23.73], [-10.601, 0.031, 23.73], [-8.508, 1.844, 23.73], [-12.694, -1.782, 23.73], [-15.833, 1.844, 23.73], [-13.74, 3.656, 23.73], [-17.926, 0.031, 23.73]]}, "work_of_adhesion_is_capped": "The calculated work to part is larger than the metal's own work of cohesion, so the work of adhesion is the latter. The work to part is the interface's, and a margin of under about 0.1 J/m² doesn't settle which would break first.", "notes_on_the_results": {"warnings": ["To fit the cell, the film's area is reduced by over 5%. The metal's surface energy is that strained film's. The comparison with measurements used unstrained ones, so it doesn't test this one.", "The work to part, the contact angle and any cap on the work of adhesion are the strained film's too. A thick film or a drop would shed the strain, and its values would need a less strained cell."]}, "run_times": ["search of a film's placings with PET-MAD (99 atoms): 38 s on 16 vCPUs (Intel Xeon).", "r²SCAN+rVV10 relaxation of a slab, 5 runs (36 to 99 atoms): 49 to 295 s each on 16 vCPUs (AMD EPYC, Intel Xeon).", "r²SCAN+rVV10 relaxation of a metal's crystal and slab, 2 runs (8 atoms): 27 to 87 s each on 16 vCPUs (Intel Xeon)."]}